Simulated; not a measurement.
{"material": "amorphous Hf₀.₇Ta₀.₃O₁.₈₄N₀.₂ on GaN", "family": "amorphous insulators on GaN and silicon carbide", "design": {"channel": "GaN", "host": "Hf", "guest": "Ta", "share": 0.3, "nitrogen": 0.1}, "what": "one cell of amorphous Hf₀.₇Ta₀.₃O₁.₈₄N₀.₂", "formula": "Hf23Ta10N6O62", "method": "Quenched from the melt with the learned potential PET-MAD, which also gave the vibrations, and relaxed with its cell in r²SCAN (our DFT code). The gap with vibrations is from one snapshot, so its difference from the gap at rest is noisy. A gap is at Γ. It passes over one filled level for every 20 anions, and up to as many empty ones that are spread over fewer than ten atoms. The optical permittivity is from r²SCAN in VASP.", "check_against_measurements": {"summary": "Barriers for holes were compared with 18 photoemission values from three groups, mostly of simple oxides on GaN. A change of insulator within one group's values was 0.63 eV off, against 1.03 eV for predicting no change, but among the metal oxides alone it was hardly better than predicting no change. Barriers for electrons failed the same check (1.6 eV off, no better than no change), and oxynitrides, the interface's own dipole and the other properties are unchecked.", "properties": {"barrier for holes": {"bar": "missed, with an error in a change of 0.63 eV, where 0.5 was allowed and predicting no change gives 1.03", "least_change_taken_as_resolved": "0.65 eV"}}, "failed": {"barrier for electrons": "an error in a change of 1.63 eV, against a bar of 0.50 and 1.60 for predicting no change"}}, "known_limit": "Against 12 measured cases on GaN and SiC, ten of this method's conduction edges were within about 0.8 eV, as often high as low. MgO's was about 3 eV too low, and that of an oxide of Al and Ti 1.5 eV too high. So a change in the barrier for electrons between insulators was no better than predicting none.", "caveats": ["By our own rule, a cell is partly crystallised if its cations' strongest Bragg peak is over half a perfect crystal's. Glassy ones have 0.15 to 0.4 of it, and some lie between.", "The hybrid's gaps of these glasses can miss those of real films by about 2 eV either way. Silica's is 9.9 eV against a measured 8.9 (Afanas'ev and Stesmans, 2000), and MgO's barriers on GaN are 2.3 eV for holes and 0.1 for electrons, against a measured 1.2 and 2.8 (Supardan and colleagues, 2019)."], "quench_ps": 13.8, "partly_crystallised": false, "density_g_cm3": 8.454, "optical_permittivity_zz": 4.324, "gap_ev": {"r2scan": 3.832, "hse06": 4.81, "dielectric_dependent_pbe0": 5.409, "dielectric_dependent_pbe0_with_vibrations": 5.127}, "cations": {"Hf": {"anions_around": 6.652, "median_bond_angstrom": 2.135}, "Ta": {"anions_around": 5.4, "median_bond_angstrom": 1.975}}, "largest_force_left_ev_angstrom": 0.042, "structure_from_learned_potential": {"lattice_angstrom": [[11.142, 0.0, 0.0], [0.0, 11.142, 0.0], [0.0, 0.0, 11.142]], "sites_fractional": [["Hf", 0.9289, 0.9415, 0.305], ["Hf", 0.61, 0.5253, 0.133], ["O", 0.492, 0.491, 0.4957], ["O", 0.79, 0.4351, 0.1909], ["Ta", 0.8353, 0.9539, 0.6795], ["O", 0.7295, 0.359, 0.4429], ["O", 0.6015, 0.2088, 0.8723], ["Hf", 0.3287, 0.4618, 0.4331], ["O", 0.3945, 0.1533, 0.8092], ["O", 0.2083, 0.1035, 0.3839], ["Hf", 0.0904, 0.7959, 0.1241], ["N", 0.325, 0.039, 0.0264], ["O", 0.2038, 0.2093, 0.1897], ["Ta", 0.3618, 0.8884, 0.6626], ["Ta", 0.1898, 0.9854, 0.9354], ["Hf", 0.6141, 0.0667, 0.2632], ["O", 0.6135, 0.12, 0.0885], ["O", 0.7012, 0.5936, 0.5786], ["O", 0.3519, 0.4218, 0.8422], ["O", 0.4316, 0.2754, 0.0191], ["Hf", 0.6236, 0.4133, 0.5813], ["O", 0.2622, 0.8232, 0.5473], ["O", 0.2198, 0.5488, 0.0252], ["O", 0.0153, 0.3379, 0.2303], ["O", 0.164, 0.303, 0.7864], ["O", 0.5507, 0.7714, 0.4792], ["O", 0.3506, 0.7401, 0.9607], ["N", 0.4593, 0.016, 0.6055], ["Hf", 0.8785, 0.407, 0.3478], ["O", 0.2515, 0.9402, 0.781], ["Ta", 0.6206, 0.737, 0.631], ["Hf", 0.2492, 0.7769, 0.3726], ["N", 0.6785, 0.628, 0.2885], ["Hf", 0.0993, 0.4977, 0.1655], ["Ta", 0.0987, 0.2288, 0.3495], ["O", 0.4296, 0.4968, 0.1333], ["O", 0.6786, 0.4084, 0.991], ["O", 0.8754, 0.2044, 0.0443], ["N", 0.1279, 0.5572, 0.7704], ["Ta", 0.4774, 0.1057, 0.9694], ["Hf", 0.7358, 0.572, 0.8829], ["O", 0.1127, 0.8171, 0.9424], ["O", 0.9645, 0.5585, 0.2946], ["O", 0.5835, 0.1322, 0.43], ["Hf", 0.3919, 0.108, 0.4464], ["O", 0.4924, 0.3145, 0.6822], ["O", 0.964, 0.8919, 0.7656], ["O", 0.2762, 0.8381, 0.1716], ["O", 0.5722, 0.3493, 0.2037], ["O", 0.6113, 0.8916, 0.2516], ["Hf", 0.3423, 0.6576, 0.1196], ["O", 0.0856, 0.3695, 0.0128], ["Hf", 0.8496, 0.667, 0.2003], ["Ta", 0.1869, 0.4492, 0.886], ["O", 0.8753, 0.0717, 0.5681], ["O", 0.015, 0.6948, 0.6096], ["Hf", 0.5696, 0.1316, 0.7083], ["O", 0.8966, 0.6257, 0.8354], ["O", 0.9979, 0.1056, 0.2602], ["Hf", 0.5132, 0.7636, 0.9108], ["O", 0.3937, 0.6696, 0.3179], ["O", 0.9294, 0.498, 0.5153], ["O", 0.0977, 0.8712, 0.3195], ["O", 0.5215, 0.7115, 0.1252], ["O", 0.5468, 0.571, 0.9349], ["O", 0.6744, 0.7229, 0.8072], ["O", 0.2042, 0.6045, 0.4641], ["Hf", 0.393, 0.3212, 0.1948], ["Ta", 0.3103, 0.2804, 0.7065], ["Hf", 0.1046, 0.5169, 0.5815], ["O", 0.7501, 0.2008, 0.2749], ["O", 0.253, 0.4394, 0.2562], ["O", 0.5271, 0.9493, 0.9168], ["O", 0.2754, 0.4244, 0.6054], ["O", 0.7772, 0.0135, 0.3738], ["N", 0.7706, 0.8197, 0.5973], ["O", 0.2878, 0.1771, 0.583], ["O", 0.3556, 0.936, 0.362], ["O", 0.3815, 0.2927, 0.3853], ["O", 0.9969, 0.6386, 0.0854], ["Hf", 0.5284, 0.3827, 0.8759], ["Hf", 0.0323, 0.7199, 0.7966], ["Hf", 0.2699, 0.0195, 0.2128], ["Ta", 0.7689, 0.1734, 0.4586], ["O", 0.7474, 0.6353, 0.0523], ["O", 0.1089, 0.9882, 0.1014], ["O", 0.7038, 0.0171, 0.7557], ["O", 0.8747, 0.7696, 0.3685], ["N", 0.4681, 0.7674, 0.7236], ["O", 0.9308, 0.2445, 0.4298], ["Hf", 0.0447, 0.193, 0.0764], ["Hf", 0.7282, 0.2749, 0.1099], ["O", 0.1288, 0.3622, 0.4508], ["Hf", 0.8664, 0.6723, 0.5146], ["O", 0.9094, 0.8442, 0.157], ["Ta", 0.5572, 0.7425, 0.3062], ["O", 0.1766, 0.6607, 0.2234], ["O", 0.0976, 0.1204, 0.9157], ["O", 0.4302, 0.1174, 0.2445], ["O", 0.6928, 0.2241, 0.6108], ["O", 0.6614, 0.4512, 0.7598]]}, "structure_after_r2scan": {"lattice_angstrom": [[11.193, -0.021, -0.26], [-0.021, 10.849, -0.054], [-0.26, -0.054, 11.314]], "sites_fractional": [["Hf", 0.9311, 0.9391, 0.3139], ["Hf", 0.6063, 0.5248, 0.1368], ["O", 0.4958, 0.4919, 0.5045], ["O", 0.7856, 0.4341, 0.1881], ["Ta", 0.8469, 0.9623, 0.6933], ["O", 0.736, 0.3581, 0.4513], ["O", 0.6031, 0.218, 0.8877], ["Hf", 0.333, 0.472, 0.4293], ["O", 0.395, 0.1586, 0.8082], ["O", 0.2167, 0.1043, 0.3746], ["Hf", 0.0837, 0.7959, 0.1283], ["N", 0.3233, 0.0284, 0.0226], ["O", 0.2035, 0.2077, 0.1831], ["Ta", 0.3618, 0.8999, 0.6634], ["Ta", 0.1827, 0.9757, 0.93], ["Hf", 0.617, 0.0684, 0.263], ["O", 0.6044, 0.1079, 0.0866], ["O", 0.7054, 0.5944, 0.586], ["O", 0.3463, 0.4239, 0.84], ["O", 0.4174, 0.2733, 0.0175], ["Hf", 0.6274, 0.411, 0.5888], ["O", 0.2637, 0.8448, 0.5406], ["O", 0.2117, 0.5477, 0.0196], ["O", 0.0136, 0.3317, 0.2224], ["O", 0.1658, 0.2931, 0.7748], ["O", 0.5563, 0.7736, 0.4817], ["O", 0.3533, 0.7457, 0.9627], ["N", 0.472, 0.0198, 0.6078], ["Hf", 0.8762, 0.4005, 0.343], ["O", 0.2494, 0.9368, 0.7813], ["Ta", 0.623, 0.7408, 0.6329], ["Hf", 0.2539, 0.7772, 0.3709], ["N", 0.6832, 0.6224, 0.2985], ["Hf", 0.0951, 0.4939, 0.1594], ["Ta", 0.1005, 0.2279, 0.3423], ["O", 0.4251, 0.4932, 0.125], ["O", 0.6744, 0.4169, 0.9933], ["O", 0.8685, 0.1969, 0.0434], ["N", 0.1228, 0.5478, 0.7669], ["Ta", 0.4644, 0.108, 0.9683], ["Hf", 0.734, 0.5805, 0.8926], ["O", 0.1125, 0.8057, 0.9492], ["O", 0.9685, 0.5503, 0.2889], ["O", 0.5893, 0.1339, 0.4265], ["Hf", 0.4007, 0.11, 0.4455], ["O", 0.4942, 0.3163, 0.6881], ["O", 0.9797, 0.8966, 0.7744], ["O", 0.2755, 0.8352, 0.1742], ["O", 0.5704, 0.3446, 0.1973], ["O", 0.6206, 0.8881, 0.2596], ["Hf", 0.3379, 0.6578, 0.1151], ["O", 0.081, 0.3613, 0.0057], ["Hf", 0.8476, 0.6636, 0.2062], ["Ta", 0.1823, 0.4382, 0.8831], ["O", 0.8769, 0.0816, 0.5815], ["O", 0.0168, 0.6971, 0.6151], ["Hf", 0.5782, 0.1278, 0.7265], ["O", 0.8917, 0.6264, 0.8357], ["O", 0.0001, 0.0993, 0.2568], ["Hf", 0.5033, 0.768, 0.8891], ["O", 0.3935, 0.6584, 0.3283], ["O", 0.9312, 0.5011, 0.5067], ["O", 0.1006, 0.8687, 0.3172], ["O", 0.516, 0.7045, 0.1426], ["O", 0.5413, 0.5797, 0.9292], ["O", 0.6708, 0.7319, 0.8107], ["O", 0.2047, 0.6133, 0.4651], ["Hf", 0.3895, 0.3198, 0.193], ["Ta", 0.311, 0.2826, 0.6985], ["Hf", 0.1072, 0.519, 0.5749], ["O", 0.7502, 0.2018, 0.2686], ["O", 0.253, 0.4391, 0.2531], ["O", 0.5162, 0.9604, 0.8798], ["O", 0.2789, 0.4291, 0.5996], ["O", 0.7836, 0.0165, 0.3806], ["N", 0.7738, 0.8268, 0.6088], ["O", 0.2924, 0.1716, 0.5776], ["O", 0.3674, 0.936, 0.3583], ["O", 0.3868, 0.2981, 0.3845], ["O", 0.9873, 0.6367, 0.0865], ["Hf", 0.5247, 0.3914, 0.8716], ["Hf", 0.0325, 0.7123, 0.7998], ["Hf", 0.2752, 0.0208, 0.209], ["Ta", 0.7705, 0.1744, 0.4669], ["O", 0.7383, 0.6456, 0.0597], ["O", 0.1098, 0.9878, 0.0972], ["O", 0.7247, 0.0258, 0.7756], ["O", 0.8799, 0.7662, 0.3766], ["N", 0.4609, 0.7617, 0.7101], ["O", 0.9345, 0.2379, 0.425], ["Hf", 0.0396, 0.1839, 0.0719], ["Hf", 0.7202, 0.2676, 0.0988], ["O", 0.1273, 0.3665, 0.4445], ["Hf", 0.8639, 0.6747, 0.5227], ["O", 0.906, 0.8457, 0.1654], ["Ta", 0.5598, 0.7384, 0.3116], ["O", 0.1755, 0.6579, 0.2195], ["O", 0.0905, 0.1149, 0.9125], ["O", 0.4325, 0.1208, 0.2419], ["O", 0.6887, 0.2205, 0.6168], ["O", 0.6594, 0.4583, 0.7654]]}, "run_times": ["r²SCAN and HSE06 on the channel's crystal in our DFT code (4 atoms): 11 s on 16 vCPUs (Intel Xeon).", "melt, quench and vibrations of the glass with PET-MAD, 6 runs (101 atoms): 1,751 to 3,455 s each on 4 vCPUs (AMD EPYC).", "r²SCAN relaxation of the glass in our DFT code, 6 runs (101 atoms): 184 to 347 s each on 16 vCPUs (Intel Xeon).", "levels of the glass in our DFT code, once with HSE06 and twice with dielectric-dependent PBE0, 6 runs (101 atoms): 477 to 1,176 s each on 16 vCPUs (Intel Xeon).", "melt and quench of the insulator on the channel with PET-MAD, 10 runs (280 atoms): 1,127 to 1,305 s each on 16 vCPUs (AMD EPYC).", "r²SCAN relaxation of the stack in our DFT code, 10 runs (370 atoms): 447 to 1,596 s each on 16 vCPUs (Intel Xeon)."]}